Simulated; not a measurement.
{"formula": "NiIrO4", "space_group": "Cmmm", "property": "relaxed structure and formation energy", "method": {"name": "r²SCAN+U (U = 2.4 eV on Ni)", "program": "Our DFT code, and our DFT code for spin–orbit coupling, in r²SCAN's locally collinear form", "known_error": "On oxides and halides with a U in our tests, it missed measured formation enthalpies by 0.03 eV per atom and volumes by 1% on average. Its competing phases and elements may have used any of our builds. Put on one zero, their energies agreed within 0.13 meV per atom in nine of ten, but about one magnetic run in fifty ended in another state."}, "notes": ["The hull is built from a list of measured and predicted phases of these elements, in the same method. Most of those were relaxed by a learned potential and then loosely by DFT, which in a few left the potential's cell as it was.", "The energies of the metals with a U, and of O₂, F₂ and Cl₂, each have a shift that is fitted to measured formation enthalpies.", "The states at the Fermi level are averaged over about 0.1 eV.", "A label such as O1 counts that element's sites, in the structure's order.", "The formation energy is relative to Ni's fitted energy, fcc Ir and O₂'s fitted energy.", "Our list of phases has no other structure of this formula, so none was compared.", "r²SCAN+U can choose the wrong magnetic order, or give one to a crystal that really has none."], "caution": "Some of these results are doubtful; see the notes after them.", "values": {"formation_energy_eV_per_atom": -1.003, "energy_above_hull_meV_per_atom": 0, "band_gap_eV": 0.0, "states_at_fermi_level_per_eV_per_atom": 0.26, "unenhanced_sommerfeld_coefficient_mJ_per_K2_per_mol_of_atoms": 0.6, "density_g_per_cm3": 8.42, "volume_Å3_per_atom": 10.35, "magnetic_order": "antiferromagnetic", "kind_of_order_is_decided_in_this_method": true, "net_moment_μB_per_formula_unit": 0.0, "formation_energy_with_spin_orbit_eV_per_atom": -1.026, "band_gap_with_spin_orbit_eV": 0.0, "states_at_fermi_level_with_spin_orbit_per_eV_per_atom": null, "dimensions_of_bonding": 3, "is_polar": false, "nearest_neighbours_Å": {"Ir–O": 1.84, "Ni–O": 2.0}, "neighbours": {"Ni": "6 O at 2.00 Å [NiO₆ octahedron, angles 79 to 101°]", "Ir": "6 O (2 at 1.84 and 4 at 1.97 Å) [IrO₆ octahedron, angles 77 to 103°]", "O1": "1 Ir at 1.84 Å and 2 Ni at 2.00 Å", "O2": "2 Ir at 1.97 Å and 1 Ni at 2.00 Å"}, "shortest_distances_of_other_pairs_Å": {"Ni–Ni": 3.08, "Ir–Ir": 3.08, "Ni–Ir": 3.48}, "lowest_mixture_of_other_formulas": [{"formula": "NiIr2O6", "space_group": "P4_2/mnm", "share_of_atoms": 0.75, "formation_energy_eV_per_atom": -1.053, "structure_is_by_analogy": true}, {"formula": "Ni7O8", "space_group": "Fm-3m", "share_of_atoms": 0.179, "formation_energy_eV_per_atom": -1.166, "structure_is_from": "our own calculations"}, {"formula": "O2", "share_of_atoms": 0.071}], "energy_above_that_mixture_meV_per_atom": -5}, "structure": {"cell": {"a": 6.234, "b": 6.464, "c": 3.083}, "sites": [["Ni", "2a", 0, 0, 0], ["Ir", "2c", 0.5, 0, 0.5], ["O", "4h", 0.205, 0, 0.5], ["O", "4i", 0, 0.3095, 0]], "relaxed_in": "r²SCAN+U (U = 2.4 eV on Ni)", "before_relaxation": {"source": "a calculated one from the Open Quantum Materials Database", "space_group": "P2/m", "cell": {"a": 4.251, "b": 3.053, "c": 4.658, "beta": 91.39}, "sites": [["Ni", "1a", 0, 0, 0], ["Ir", "1h", 0.5, 0.5, 0.5], ["O", "2m", 0.2684, 0, 0.6583], ["O", "2n", 0.2371, 0.5, 0.1742]]}}, "notes_on_the_results": {"notes": ["DFT reaches this structure both by itself and after a learned potential has taken the relaxation's first steps. No distortion of lower symmetry was looked for, except any that an order of spins or orbitals brings, so the crystal may be unstable against one.", "The values with spin–orbit coupling rest on a further run, with no atom moved and the spins started along c. All the others leave it out. In our tests on six compounds, our DFT code and VASP differed by 0.01 eV per atom on average in the coupling's effect on the formation energy. The states vary steeply with energy near the Fermi level, so their average can be far from the density at that level itself.", "The crystal's relaxation began in space group P2/m with 6 atoms in the primitive cell, and ended within 0.03 Å of the higher symmetry of space group Cmmm.", "Through its 6 O, Ni shares edges with 2 Ni, and corners with 8 Ir. Through its 6 O, Ir shares edges with 2 Ir, and corners with 8 Ni.", "The relaxed crystal is itself among the listed phases, one from OQMD.", "Occupations of the d shells' natural orbitals, out of 1 for each spin, with U = 2.4 eV on Ni: Ni, majority 1.00, 0.99, 0.98, 0.97, 0.95 and minority 0.99, 0.97, 0.96, 0.19, 0.18.", "The electrons with a U may settle in several states, and this is the lowest that a search found in this cell.", "It has no gap, as the valence and conduction bands overlap, by at least 0.24 eV.", "With spin–orbit coupling it has no gap, as the valence and conduction bands overlap by at least 0.06 eV. Without it there is none, as they overlap by at least 0.24 eV. The two overlaps come from different k-points, so a change in them needn't all be the coupling's.", "That build's U acts on slightly different orbitals, and its runs started from the ground state's moments, but not from its filling of the orbitals. Of the run without the coupling, our DFT code warned, as it usually does for a metal with a U, that a state with another order of spins, orbitals or charges may be lower and have a gap.", "With spin–orbit coupling, Ir's spin density can point many ways within each atom, and r²SCAN has no unique form for that. The run with it takes the locally collinear form, which follows the spin's direction at each point. The gap and Ir's spin can depend strongly on that choice, and on the code. The projected form, which is our DFT code's default and takes only the spin along one axis, tends to give narrower gaps, and the multicollinear form wider ones. None is known to be the most accurate. We haven't tested this form's energies or densities of states against another code.", "The crystal comes out as a metal with its U, which suits insulators: a U favours moments, and an order of charges or orbitals that would open a gap can be missed.", "No value is given for the states at the Fermi level with spin–orbit coupling, since the states vary too steeply with energy there for an average to describe them."]}, "run_times": {"relaxation_and_ground_state": ["The learned potential PET-OMat, first guess at the structure, which DFT may not use (6 atoms): 12 s on 4 vCPUs (AMD EPYC).", "Our DFT code, r²SCAN+U single point, 16 runs: from 5 s (6 atoms, 144 k-points, spin-polarised) to 43 s (6 atoms, 1,440 k-points, spin-polarised) on 4 vCPUs (AMD EPYC), summing to 4.2 min.", "Our DFT code, r²SCAN+U single point, 6 runs (spin-polarised): from 10 s (12 atoms, 216 k-points, light settings) to 24 s (24 atoms, 128 k-points, light settings) on 16 vCPUs (AMD EPYC), summing to 1.7 min.", "Our DFT code, r²SCAN+U search for the lowest filling of the orbitals, 3 runs (spin-polarised, light settings): from 12 s (6 atoms, 48 k-points) to 15 s (12 atoms, 45 k-points) on 4 vCPUs (AMD EPYC), summing to 41 s.", "Our DFT code, r²SCAN+U relaxation, 6 runs: from 12 s (6 atoms, 240 k-points, spin-polarised, 6 steps) to 23 s (12 atoms, 288 k-points, spin-polarised, 5 steps) on 16 vCPUs (AMD EPYC), summing to 2.0 min.", "Our DFT code, r²SCAN+U single point with band energies, 4 runs (12 atoms, 720 k-points, spin-polarised): from 14 s (bands at 18 k-points) to 28 s (bands at 484 k-points) on 16 vCPUs (AMD EPYC), summing to 86 s.", "Our DFT code, r²SCAN+U single point with band energies (12 atoms, 250 k-points, bands at 13 k-points, with the density of states on a finer mesh, spin-polarised): 4.3 min on 4 vCPUs (Intel Xeon).", "Our DFT code, r²SCAN+U+SOC single point with band energies (12 atoms, 250 k-points, bands at 13 k-points, with a search for the band edges over many further k-points, with the density of states on a finer mesh): 17 min on 4 vCPUs (Intel Xeon).", "Together these used 3.1 vCPU-hours."]}}